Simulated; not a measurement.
{"fragment": "AlI3", "formula": "AlI3", "covered_by": "Ti*, 25 in the cell, or 17.9 a nm²", "face": "Al₃Ti(110)", "about": "Part of a network of reactions for the thermal atomic layer deposition of Al3Ti on itself. The slab was cut from the crystal at rev-vdW-DF2's lattice (a = 3.833, c = 8.610 Å), and is 8.1 Å thick, with its lowest 57% of atoms held and Al outermost. In rev-vdW-DF2 it had the lowest surface energy of 23 endings of 9 low-index faces that aren't polar, each in its smallest cell, at chemical potentials midway between those of the film's equilibria with its two neighbouring solids. In rev-vdW-DF2's tests of this slab with Cl, CO and an adatom, a finer k-mesh than the energies' moved an energy of adsorption by up to 0.03 eV (1.9%), a wider cell (where the site was the same) by 0.007 eV (0.5%), and more held layers by 0.07 eV (4.5%), where the percentages are of those energies' mean size.", "method": "Plane-wave PAW DFT in our DFT code. rev-vdW-DF2 made the structures and vibrations, from starts that learned potentials proposed, and r²SCAN+rVV10, optB88-vdW and RPBE are single points on those structures. optB88-vdW is close kin to rev-vdW-DF2, so their agreement shows little. RPBE has no dispersion, so it binds large fragments too weakly, to the slab and to each other. A star marks what is adsorbed. Energies are electronic, with no zero-point energy unless they say so. PET-MAD ran with D3 dispersion. The slab is Al66Ti18, with its lowest 48 atoms held, in a cell of 1.40 nm² by 27.5 Å, with a dipole correction. Its k-mesh is 2×2 shifted for structures and 3×3 shifted for energies, which are extrapolated from a Gaussian smearing of 0.2 eV. Each energy had a search for lower electronic states. rev-vdW-DF2's also tested for a magnet, and the other methods have spin only where it found one. But r²SCAN+rVV10, which favours magnets, was tried with spin on this layer in any case. In a bond or a structure the slab's atoms are marked (s) and the layer's (l), and z is from the slab's highest atom under the layer alone. Atoms count as bonded within 1.22 times the sum of their covalent radii plus 0.1 Å, and hollows of different stacking aren't told apart. Wavenumbers are with the slab held still, so by the reduced mass the stretch of a bond to one of its atoms is too low, by up to about half where that atom is much the lighter. The layer is held still too, so the stretch of a heavy atom's bond to one of its light atoms can be several times too low. The layer serves as the surface. Its atoms stay near their places in the lowest arrangement found in which all touch the slab, and none of the slab's moves by over about 1.8 Å. Each energy is taken against that layer alone. Whatever the equation names is added to the whole layer. Whether such a layer would form, or last at a process's temperature, isn't tested here.", "the_layer_alone_in_rev-vdW-DF2": {"copies_by_their_bonds": {"Ti to 1 Al": 11, "Ti to 4 Al and 1 Ti": 6, "Ti to 5 Al": 6, "Ti to 2 Al": 2}, "contacts_of_bonding_length_between_copies": {"Ti–Ti": 77}, "it_rebuilds_the_face": "It moves atoms of the slab by up to about 1.1 Å."}, "known_errors": ["Against 9 binding energies of H, O and small molecules on Ru, Rh and Ir, derived from measurements, the mean absolute error was 0.33 eV (29% of the mean size) in rev-vdW-DF2, 0.49 (43%) in r²SCAN+rVV10, 0.33 (29%) in optB88-vdW and 0.29 (25%) in RPBE. In rev-vdW-DF2, all of them were too strong. RPBE's error is mostly that of NH₃ and two alkanes, which it binds too weakly or not at all. In rev-vdW-DF2, 7 differences between them of over 0.2 eV (0.61 on average) were 25% off, and 100% had the right sign. So rev-vdW-DF2 missed our pass mark (0.2 eV and 25%, with differences under 50% off and 85% right in sign). Trends between faces are barely tested. No measured case had a halogen, a precursor or a large ligand, or was on Mo or a compound.", "In all 26 whole reactions that were checked against tabulated enthalpies (of metal halides, carbonyls and RuO₄), all four methods put the way from the gaseous precursor to the film too far uphill, by a mean 1.6 to 1.9 eV a molecule (47% to 57% of the mean size). Their spread doesn't show this error, and how it's shared among the steps is unknown.", "That check is of clean faces. Among spectators only two values were checked, water's binding among O on Ru and CO's barrier to burning among O on Rh (with 0.44 of a layer, against the measured 0.5), and the mean absolute error was 0.18 eV (20% of the mean size) in rev-vdW-DF2, 0.33 (37%) in r²SCAN+rVV10, 0.18 (21%) in optB88-vdW and 0.27 (30%) in RPBE. These are too few for a pass.", "A lower arrangement may exist. A fragment that is no step's reactant has seldom had such a start.", "Of 161 random states and tops on covered faces, a search twice as long from another seed found one lower by over 0.1 eV for 29 (18%), by 1.12 eV at most, and only a higher one for 25. It found one for 1 of the 2 that had none.", "In 14 random cases with no spin in the narrower cells, VASP's r²SCAN+rVV10 gave the saddles' heights over their two ends within 0.008 eV of this program's on average (1.0% of their mean size), and 0.04 eV at worst."], "search": "The learned potential PET-MAD relaxed 112 starts, and then 64 changes to the lowest. The starts brought the free molecule down onto the layer, so a lower form may lie behind a barrier. Another learned potential relaxed the lowest again, with more starts. DFT relaxed 3 of the proposed structures.", "reaction": "AlI3(g) → AlI3*", "its_energy_eV": {"covered": {"rev-vdW-DF2": -4.31, "r²SCAN+rVV10": -4.32, "optB88-vdW": -4.41, "RPBE": -2.99, "range": "1.42 eV, 35% of their mean size (0.10 eV without RPBE)", "signs": "agree"}}, "in_rev-vdW-DF2": {"bonded": "I to 3 Ti (×3)", "bonds_to_the_slab_Å": {"I2–Ti(l)": [2.86, 3.0, 3.01], "I3–Ti(l)": [2.78, 3.07, 3.28], "I4–Ti(l)": [2.79, 3.08, 3.08]}, "own_bonds_Å": {"Al1–I2": 3.07, "Al1–I3": 2.99, "Al1–I4": 3.08}, "bader_charge_e": -1.57, "bader_charges_e": {"Al1": 0.57, "I2": -0.72, "I3": -0.71, "I4": -0.72}, "work_function_eV": {"the_layer_alone": 3.64, "with_it": 3.52}, "wavenumbers_cm-1": "32 34 39 42 58 76 92 95 96 110 118 169", "structure_Å": "Al1 0.00 0.00 6.21; I2 0.71 -2.41 4.44; I3 1.69 1.78 4.49; I4 -2.11 1.42 4.46; Ti(l) 2.32 -2.68 1.92; Ti(l) -0.33 -3.01 1.84; Ti(l) -0.20 -0.17 2.65; Ti(l) -0.33 3.08 2.59; Ti(l) 2.00 1.50 1.75; Ti(l) -2.84 1.44 1.77"}, "notes": ["So that value says nothing of the layer's effect, and isn't given."], "doubts": ["Some of these results are doubtful; see the notes after them."], "notes_on_the_results": {"doubts": ["AlI3* moves distant atoms of the slab or the layer by up to 0.85 Å, so its energy may include a change of the face itself.", "AlI3* had the program's warning on its electronic state: changed order, unconfirmed state.", "On PET-MAD 102 of 112 starts of AlI3* broke up, so it may split as it lands. Its state is only the lowest that stayed whole.", "The layer alone had the program's warning on its electronic state: changed order."]}, "run_times": ["a search for a fragment's layers with the learned potential PET-MAD (114 atoms): 2,484 s on 16 vCPUs (AMD EPYC).", "anneals by molecular dynamics, and relaxations with a learned potential, and not DFT (109 atoms): 107 s on one shared H100.", "relaxations with a learned potential, and not DFT, 2 runs (109 to 113 atoms): 1 to 32 s each on one shared H100.", "rev-vdW-DF2 relaxation of a slab in our DFT code, 6 runs (109 to 113 atoms): 255 to 835 s each on 16 vCPUs (AMD EPYC, Intel Xeon).", "rev-vdW-DF2 single point on a slab in our DFT code, with a search for lower electronic states, 4 runs (109 to 113 atoms): 36 to 972 s each on 16 vCPUs (AMD EPYC, Intel Xeon).", "a search for a fragment's poses with the learned potential PET-MAD (113 atoms): 1,528 s on 16 vCPUs (Intel Xeon).", "r²SCAN+rVV10 single point on a slab in our DFT code, with a search for lower electronic states, 2 runs (109 to 113 atoms): 187 to 441 s each on 16 vCPUs (AMD EPYC, Intel Xeon).", "optB88-vdW single point on a slab in our DFT code, with a search for lower electronic states, 2 runs (109 to 113 atoms): 60 to 79 s each on 16 vCPUs (AMD EPYC).", "RPBE single point on a slab in our DFT code, with a search for lower electronic states, 2 runs (109 to 113 atoms): 106 to 184 s each on 16 vCPUs (Intel Xeon).", "r²SCAN+rVV10 single point on a slab in our DFT code, with a search for lower electronic states, 2 runs (109 to 113 atoms): 2,015 to 2,267 s each on 32 vCPUs (AMD EPYC).", "rev-vdW-DF2 force constants of an adsorbate by finite differences in our DFT code (113 atoms): 811 s on 16 vCPUs (Intel Xeon)."]}